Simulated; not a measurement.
{"formula": "Ag4CdSi2S7", "space_group": "Cc", "property": "point defect", "of": {"defect": "In on Cd's site"}, "method": {"name": "DD-RSH-CAM supercell at one k-point, with the atoms held where r²SCAN left them after a search in PBEsol, and corrected for its size", "program": "VASP 6.6.1, with our DFT code for the band gap and the permittivities, and pydefect 0.10.1 for the correction", "known_error": "Seventeen donors' levels were 0.19 eV from measured ones on average, but the six deeper than 0.1 eV were 0.4 off and the worst 1.7."}, "notes": ["Charges from +1 to −1 were calculated, in a supercell of 84 atoms whose images lie 10.6 Å apart. There, at one mean-value k-point, away from Γ, VASP relaxed eleven defect structures with PBEsol, and then, with r²SCAN, the best at each charge that the defect held. A relaxation stops, often at its first step in the second functional, once it is predicted to gain under 4 meV more in the first or 8 meV in the second, and that gain is counted. One that runs out of steps may have up to 50 meV left. The size correction (after Kumagai and Oba) uses a static permittivity of 9.4 to 9.5 by axis.", "VASP then ran DD-RSH-CAM on four of the defect's structures and on the perfect cell, with the atoms held. Those are the states that were stable in r²SCAN or might become so, and the hybrid hasn't tested any other charge. The valence-band top is the perfect cell's highest level, moved by r²SCAN's step from its k-point to the true top, and the gap of 2.9 eV is DD-RSH-CAM's by our DFT code. DD-RSH-CAM's share of exact exchange falls from 100% at short range to 17% at long range, which is the inverse of the crystal's electronic permittivity, and is half way between at 0.4 Å.", "Only the nearest neighbours are listed, so longer bonds may be left out.", "The remaining notes are on the crystal's structure and ground state.", "r²SCAN puts Cu's and Ag's filled d levels too high, so such a compound's gap is typically 0.6 to 1.1 eV too narrow, and can close."], "caution": "Some of these results are doubtful; see the notes after them.", "structure": {"cell": {"a": 17.219, "b": 6.712, "c": 10.566, "beta": 93.35}, "sites": [["Ag", "4a", 0, 0.1034, 0], ["Ag", "4a", 0.0675, 0.2875, 0.3618], ["Ag", "4a", 0.219, 0.3033, 0.077], ["Ag", "4a", 0.2705, 0.1688, 0.46], ["Cd", "4a", 0.426, 0.1659, 0.1719], ["Si", "4a", 0.1362, 0.1856, 0.7157], ["Si", "4a", 0.3457, 0.3276, 0.7883], ["S", "4a", 0.0475, 0.3237, 0.8185], ["S", "4a", 0.1088, 0.1121, 0.1717], ["S", "4a", 0.1591, 0.3472, 0.5535], ["S", "4a", 0.2416, 0.1769, 0.8528], ["S", "4a", 0.3173, 0.3661, 0.2633], ["S", "4a", 0.3861, 0.1952, 0.6218], ["S", "4a", 0.4312, 0.2795, 0.9381]], "relaxed_in": "r²SCAN", "starting_structure": "a guess, made by putting other elements into another crystal's structure, and relaxing or resizing it with learned potentials"}, "values": {"host_band_gap_eV": 2.9, "stable_charges": [1, -1], "further_charges_may_be_stable": true, "transition_levels": [{"charges": "+1/-1", "above_valence_band_eV": 2.15, "below_conduction_band_eV": 0.75}]}, "ground_state": {"method": "r²SCAN", "program": "our DFT code", "energy_above_hull_meV_per_atom": 5, "magnetic_order": "none"}, "notes_on_the_results": {"notes": ["As the Fermi level rises through the gap, the defect's charge goes from +1 to −1. (+1/−1) lies 2.15 eV above the valence-band top and 0.75 eV below the conduction-band bottom. It takes more than one electron at once, but there the charge 0 lies 0.03 eV higher, so near that a negative U isn't shown.", "Counting from the valence-band top, the study from r²SCAN's energies, in HSE06's gap of 2.4 eV, has (+1/0) at 1.54 eV; (0/−1) unsettled at 1.90 eV. That puts (+1/0) 0.84 eV below HSE06's conduction-band bottom. That study's energy at a charge of 0 isn't plain r²SCAN's, whose self-interaction tends to spread a carrier. The trapped electron's energy is taken from its orbital, as calculated in the same structure without that carrier. Not all of that study's levels are settled.", "At a charge of +1, it has 4 S at 2.47 to 2.50 Å, where Cd had 4 S at 2.53 to 2.59 Å. At a charge of −1, it has 4 S at 2.83 to 2.89 Å and 1 Ag at 3.37 Å, where Cd had 4 S at 2.53 to 2.59 Å, and lies 0.5 Å off the site, and one S atom has moved 0.7 Å away from the defect's site.", "With self-interaction taken out, the study in r²SCAN traps an electron 0.84 eV from the conduction-band bottom, at a charge of 0. Methods can differ by half an eV or more on such a carrier, even on one structure."]}, "run_times": {"this_property": ["Our DFT code, r²SCAN DFPT permittivity and Born charges with their ground state (28 atoms, 24 k-points, further k-points of its own for the field's response): 2.7 min on 16 vCPUs (AMD EPYC).", "Our DFT code, RPA@r²SCAN dielectric matrix at one q-point with its ground state (28 atoms, 3 k-points, 2,543 empty bands, 100 eV screening cutoff): 9.4 min on 16 vCPUs (AMD EPYC).", "Our DFT code, DD-RSH-CAM single point (28 atoms, 30 k-points): 5.3 min on 32 vCPUs (AMD EPYC).", "Our DFT code, DD-RSH-CAM's screened stand-in single point with band energies (28 atoms, 30 k-points, bands at 2 k-points): 7.7 min on 32 vCPUs (AMD EPYC).", "Our DFT code, r²SCAN single point (28 atoms, 24 k-points): 44 s on 4 vCPUs (AMD EPYC).", "Our DFT code, HSE06 single point with band energies (28 atoms, 30 k-points, bands at 2 k-points): 7.4 min on 32 vCPUs (AMD EPYC).", "Our DFT code, r²SCAN single point with band energies (28 atoms, 36 k-points, bands at 4 k-points): 16 s on 16 vCPUs (AMD EPYC).", "Our DFT code, r²SCAN DFPT Γ-point phonons, permittivity and Born charges with their ground state (28 atoms, 24 k-points, further k-points of its own for the field's response): 5.5 min on 16 vCPUs (AMD EPYC).", "pydefect, finite-size charge corrections, 17 runs: 2 to 3 s each on 4 vCPUs, summing to 36 s.", "Its runs, timed or not, include those on the perfect crystal, and the semilocal search for the defect's structures."]}}